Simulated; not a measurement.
{"formula": "BiAsN", "space_group": "Cm", "property": "electric field gradients and quadrupole couplings", "method": {"name": "r²SCAN+rVV10", "program": "dft", "known_error": "In our tests on 74 crystals, 83 quadrupole couplings of various elements lay typically 10% from the measured ones, and within 25% four times in five, though small ones can be far off."}, "notes": ["The gradients are for atoms at rest. Vzz is the tensor's principal value of largest size. A coupling is the size of eQVzz/h, for the isotope's tabulated quadrupole moment Q (Stone, IAEA, INDC(NDS)-0833, 2021, and for Bi arXiv:2503.19488). A site's number counts its element's sites in the structure's order. The gradients are calculated with harder PAW data than usual, which can change the gradients at elements other than Bi by about a tenth.", "Spin–orbit coupling is left out, which can move the gradients at and beside Bi. In our tests it moved some heavy elements' by next to nothing, and Bi's in Bi₂Se₃ by over half.", "The remaining notes are on the crystal's structure and ground state.", "The ground state's two gaps alone don't show whether spin–orbit coupling has inverted the bands.", "Without spin–orbit coupling, the gap in r²SCAN+rVV10 of a compound of Pb, Bi or Po can be far wider than the real one, as it is in PbTe and Bi₂Te₃."], "caution": "The crystal's structure or ground state is in some doubt; see the notes after the results.", "values": {"sites": {"Bi1": {"Vzz_1e21_V_per_m2": -29.5, "asymmetry": 0.03, "Vzz_axis": "at 56° to its shortest bond (to As)", "isotope": "209Bi", "quadrupole_coupling_size_MHz": 301, "highest_NQR_line_MHz": 50.1}, "Bi2": {"Vzz_1e21_V_per_m2": -27.8, "asymmetry": 0.0, "Vzz_axis": "at 56° to its shortest bond (to As)", "isotope": "209Bi", "quadrupole_coupling_size_MHz": 284, "highest_NQR_line_MHz": 47.3}, "As1": {"Vzz_1e21_V_per_m2": -3.09, "asymmetry": 0.01, "isotope": "75As", "quadrupole_coupling_size_MHz": 23.2, "highest_NQR_line_MHz": 11.6}, "As2": {"Vzz_1e21_V_per_m2": -2.71, "asymmetry": 0.02, "isotope": "75As", "quadrupole_coupling_size_MHz": 20.4, "highest_NQR_line_MHz": 10.2}, "N1": {"Vzz_1e21_V_per_m2": -11.4, "asymmetry": 0.0, "isotope": "14N", "quadrupole_coupling_size_MHz": 5.64, "highest_NQR_line_MHz": 4.23}, "N2": {"Vzz_1e21_V_per_m2": -11.4, "asymmetry": 0.01, "isotope": "14N", "quadrupole_coupling_size_MHz": 5.65, "highest_NQR_line_MHz": 4.25}}}, "structure": {"cell": {"a": 6.876, "b": 3.976, "c": 13.144, "beta": 103.86}, "sites": [["Bi", "2a", 0, 0, 0], ["Bi", "2a", 0.1296, 0, 0.5558], ["As", "2a", 0.2786, 0, 0.8801], ["As", "2a", 0.5181, 0, 0.676], ["N", "2a", 0.4049, 0, 0.3014], ["N", "2a", 0.5116, 0, 0.2515]], "relaxed_in": "r²SCAN+rVV10", "starting_structure": "a calculated one from the Alexandria database"}, "ground_state": {"method": "r²SCAN+rVV10", "program": "dft", "energy_above_hull_meV_per_atom": 101, "magnetic_order": "none"}, "notes_on_the_results": {"notes": ["By Löwdin's projections, Bi1's p orbital along the axis of Vzz holds 1.09 electrons, and the two across it 0.91 each on average; Bi2's p orbital along the axis of Vzz holds 1.08 electrons, and the two across it 0.91 each on average. These counts move charge from anions to cations, so they compare only between sites with like neighbours, and to about 0.03 electron. In our tests an imbalance of under 0.2 electron followed the gradient poorly.", "The remaining notes are on the crystal's structure and ground state.", "The crystal's relaxation moved far from the starting structure."]}, "run_times": {"this_property": ["r²SCAN+rVV10 single point with electric field gradients (6 atoms, 240 k-points, 800 eV cutoff): 73 s on 4 vCPUs (AMD EPYC).", "r²SCAN+rVV10 single point (6 atoms, 240 k-points): 43 s on 4 vCPUs (AMD EPYC).", "Together these used 7.7 vCPU-minutes."]}}